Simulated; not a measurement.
{"formula": "IrZn4", "space_group": "Im-3m", "property": "relaxed structure and formation energy", "method": {"name": "r²SCAN", "program": "dft", "known_error": "On alloys and other crystals with few anions or none in our tests, it missed measured formation enthalpies by 0.05 eV per atom and volumes by 1.5% on average. Its competing phases and elements may have used any of our builds. Put on one zero, their energies agreed within 0.13 meV per atom in nine of ten, but about one magnetic run in fifty ended in another state."}, "notes": ["A learned potential took the relaxation's first steps, and DFT finished it. No distortion of lower symmetry was looked for, except any that an order of spins or orbitals brings, so the crystal may be unstable against one.", "The values with spin–orbit coupling rest on a further run, with no atom moved. All the others leave it out.", "The hull is built from a list of measured and predicted phases of these elements, in the same method. Most of those were relaxed by a learned potential and then loosely by DFT, which in a few left the potential's cell as it was.", "In our tests the cohesive energies of 22 transition metals missed by 0.4 eV per atom on average, and a compound carries its elements' errors in proportion.", "The states at the Fermi level are averaged over about 0.1 eV.", "The formation energy is relative to fcc Ir and hcp Zn."], "values": {"formation_energy_eV_per_atom": -0.149, "energy_above_hull_meV_per_atom": 102, "cohesive_energy_eV_per_atom": 2.75, "band_gap_eV": 0.0, "states_at_fermi_level_per_eV_per_atom": 0.48, "unenhanced_sommerfeld_coefficient_mJ_per_K2_per_mol_of_atoms": 1.14, "density_g_per_cm3": 8.1, "volume_Å3_per_atom": 18.6, "magnetic_order": "none", "formation_energy_with_spin_orbit_eV_per_atom": -0.143, "band_gap_with_spin_orbit_eV": 0.0, "states_at_fermi_level_with_spin_orbit_per_eV_per_atom": 0.49, "dimensions_of_bonding": 3, "is_polar": false, "nearest_neighbours_Å": {"Ir–Zn": 2.47}, "neighbours": {"Ir": "8 Zn at 2.47 Å [cube]", "Zn": "2 Ir at 2.47 Å (180° apart) and 6 Zn at 2.85 Å"}, "lowest_mixture_of_other_formulas": [{"formula": "Ir3Zn10", "space_group": "Cm", "share_of_atoms": 0.6, "formation_energy_eV_per_atom": -0.266, "structure_is_by_analogy": true}, {"formula": "Ir2Zn11", "space_group": "I-43m", "share_of_atoms": 0.4, "formation_energy_eV_per_atom": -0.225, "structure_is_from": "the Materials Project"}], "energy_above_that_mixture_meV_per_atom": 101}, "structure": {"cell": {"a": 5.709}, "sites": [["Ir", "2a", 0, 0, 0], ["Zn", "8c", 0.25, 0.25, 0.25]], "relaxed_in": "r²SCAN", "before_relaxation": {"source": "a calculated one from the Alexandria database", "space_group": "Im-3m", "cell": {"a": 5.785}, "sites": [["Ir", "2a", 0, 0, 0], ["Zn", "8c", 0.25, 0.25, 0.25]]}}, "notes_on_the_results": {"notes": ["The crystal lies 102 meV per atom above another structure of this formula, one built by analogy with a form of LiZn₄, in space group C2/c. That structure has a formation energy of −0.250 eV per atom and 13.8 Å³ per atom, and is listed with 10 atoms in its primitive cell. On its own mesh of k-points, that structure's gap is zero in r²SCAN.", "No lower state came from starting with parallel spins."]}, "run_times": {"relaxation_and_ground_state": ["The learned potential PET-MAD, first guess at the structure, which DFT may not use (5 atoms): 10 s on 4 vCPUs (AMD EPYC).", "r²SCAN single point, 5 runs (5 atoms): from 4 s (7×7×7 k-mesh, spin-polarised, light settings) to 7 s (10×10×10 k-mesh) on 4 vCPUs (Intel Xeon), summing to 28 s.", "r²SCAN relaxation (5 atoms, 8×8×8 k-mesh, 4 steps): 6 s on 4 vCPUs (Intel Xeon).", "r²SCAN single point with band energies (5 atoms, 8×8×8 k-mesh, bands at 96 k-points): 12 s on 4 vCPUs (Intel Xeon).", "r²SCAN single point with density of states (5 atoms, 6×6×6 k-mesh, 12×12×12 k-mesh for the density of states): 14 s on 4 vCPUs (Intel Xeon).", "r²SCAN+SOC single point with density of states (5 atoms, 6×6×6 k-mesh, 12×12×12 k-mesh for the density of states): 5 s on 16 vCPUs (AMD EPYC).", "Together these used 6.0 vCPU-minutes."]}}